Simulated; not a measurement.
{"material": "amorphous SiO₂/largely crystalline HfO₂ with an oxide layer of Ca, at 3.6×10¹⁴ cations/cm²", "family": "thinner and thicker dipole layers between amorphous silica and largely crystalline hafnia", "design": {"dopant": "Ca", "codopant": null, "share": 50, "cations": 4}, "added_cations_1e14_per_cm2": {"Ca": 3.63}, "method": "Learned potentials made this structure. NEP89 quenched the two films, and PET-MAD relaxed them, and then, with every mass set to 25 u, melted the middle of the stack at 5000 K, held it at 3200 K for 4.5 ps, cooled it to 1400 K in 9 ps and then to 100 K, and relaxed it. r²SCAN at 500 eV (PAW, Γ point, dipole correction) then relaxed it for up to 12 steps, towards 0.12 eV/Å. Atoms tagged 0 stayed where the potentials put them, and those tagged 2 moved as one body. The undoped stacks' and crystalline oxides' values were calculated beforehand in the DFT code, with the same PAW files. A threshold shift is the vacuum step of a blank, which is the same stack with a layer of HfO₂, less this stack's. The blank's layer has as many cations as this one. What HSE06 adds to the blank is taken from a blank with eight. No cell was tested for whether bonds still join the silica to the hafnia.", "check_against_measurements": "At this dose the method failed its check. With La, Al and Y, mean shifts from the blank were 0.165 V off, where predicting no shift gives 0.166, though the three came out in the measured order. From the stack with no layer, which wasn't the check's zero, they were 0.05 V off. The measured values were interpolated or scaled from other doses, and the other elements and quantities are unchecked at this one. No measured shift was compared for Ca.", "limits": "There is no silicon channel, gate metal or fixed charge, and the layer was put at the interface by hand. The potentials have no explicit long-range electrostatics. PET-MAD's energies favour large dipoles more than r²SCAN's do, so it probably exaggerates differences between layers. The slab's free faces can set its gap. The melt's height is fixed by an assumed volume for each oxide, which the added thickness mostly repeats.", "note": "This is one small glass. Its step scatters from glass to glass by 0.6 to 1.2 V, depending on the layer, so only the mean of many is a prediction. A state's shares are as the DFT code divides it among the atoms, and another division would give other shares.", "zero_of_the_shifts": "The blank only adds HfO₂ to HfO₂, which should shift nothing, yet its vacuum step lies 0.21 ± 0.05 V from that of the stack with no layer, for an unknown cause. So the zero of these shifts is unsure by about that much, and those from the blank were mostly more negative than the measured ones.", "threshold_shift_of_all_cells_V": {"mean": -0.455, "standard_error": 0.08, "cells": 128, "mean_from_the_stack_with_no_layer": -0.241}, "r2SCAN": {"vacuum_step_hafnia_less_silica_eV": -1.883, "slab_gap_eV": 3.562, "highest_filled_state_shares": {"Si": 0.04, "O": 0.95, "Hf": 0.0, "Ca": 0.01}, "lowest_empty_state_shares": {"Si": 0.01, "O": 0.43, "Hf": 0.56, "Ca": 0.0}, "threshold_shift_V": 0.324, "largest_force_left_eV_per_angstrom": 0.093, "dopants": {"Ca": {"effective_coordination_number": 4.31, "oxygen_bond_angstrom": 2.35, "share_of_its_oxygens_on_Si": 0.67, "share_of_its_oxygens_on_Hf": 0.53}}, "Si_O_Si_bridges": 42, "oxygens_on_one_Si": 12, "O_O_bonds": 0}, "structure_from_the_learned_potentials": {"cell_angstrom": [10.5, 10.5, 28.0], "elements": "Si O Si O Si O Si Si O O O Si O Si O O O Si O O O O Si O Si O O O O Si O O O O O O Si Si Si Si Si O O O O O Si O O O O O O O O O Si O O O Si Si O O O Si O Si O O Si Si O O Hf Hf O O Hf O Hf O O O O Hf Hf O Hf O Hf O O Hf O O O O O Hf O Hf O O O O Hf O O O O Hf O O Hf O O Hf Hf O O Hf O Hf Hf O Hf O O O Hf O O O Hf O O O O O O Hf Hf O O Ca Ca Ca O O Ca O", "tags": "01010000111111011111110110011001001011101000011110000010000101001101001012122112212112211222111221112121111122121111221112221212122122122212122211111111", "positions_angstrom": [[3.743, 9.258, 7.514], [5.949, 3.19, 11.0], [0.996, 9.025, 6.672], [3.785, 1.486, 10.925], [5.669, 6.847, 7.68], [3.729, 0.395, 7.727], [1.188, 6.043, 6.353], [9.689, 3.949, 6.121], [8.364, 6.865, 13.877], [2.645, 8.528, 13.06], [9.971, 3.512, 12.619], [8.718, 1.157, 9.58], [1.548, 7.744, 10.689], [3.812, 4.854, 12.176], [6.398, 7.084, 9.105], [6.796, 9.832, 12.554], [4.128, 1.42, 18.681], [6.521, 4.484, 11.792], [0.157, 4.505, 10.168], [8.674, 10.385, 10.577], [5.314, 5.579, 12.16], [4.139, 3.646, 13.255], [3.985, 4.706, 6.474], [9.319, 9.186, 12.872], [5.514, 3.292, 14.129], [5.349, 4.508, 5.548], [6.988, 3.467, 7.382], [9.042, 2.449, 10.487], [2.392, 0.71, 12.904], [10.188, 5.199, 8.787], [9.614, 4.097, 7.749], [1.186, 2.263, 11.05], [8.946, 6.193, 9.072], [3.477, 3.138, 6.713], [2.688, 5.944, 12.42], [4.702, 2.614, 8.794], [5.6, 1.436, 17.959], [8.102, 9.37, 11.739], [4.489, 2.825, 10.359], [4.295, 1.884, 7.41], [10.36, 3.193, 11.09], [2.595, 9.152, 6.364], [4.532, 5.652, 7.724], [8.241, 4.316, 5.416], [0.747, 9.041, 8.283], [3.569, 4.118, 10.746], [1.854, 7.375, 12.284], [7.97, 7.932, 10.964], [0.386, 7.042, 12.891], [8.18, 1.117, 6.378], [0.695, 7.567, 6.006], [9.844, 1.242, 8.387], [0.072, 10.287, 6.184], [0.232, 5.026, 5.535], [1.788, 10.336, 10.391], [2.716, 5.594, 5.949], [6.854, 4.629, 6.231], [5.634, 1.477, 6.597], [7.288, 1.22, 8.789], [6.939, 3.898, 13.292], [9.772, 1.103, 6.736], [9.663, 7.733, 13.699], [5.046, 8.304, 7.177], [3.22, 8.6, 8.907], [7.559, 5.338, 10.952], [7.716, 6.674, 10.004], [6.85, 6.189, 6.74], [1.77, 8.924, 9.597], [0.929, 5.877, 7.964], [10.278, 2.436, 5.937], [2.242, 1.072, 11.362], [7.044, 1.832, 7.292], [8.874, 3.156, 16.731], [2.944, 3.12, 20.571], [9.394, 3.35, 14.478], [1.695, 6.612, 22.158], [5.798, 4.867, 22.581], [10.3, 8.385, 15.064], [2.563, 10.054, 18.359], [0.548, 4.863, 22.584], [1.695, 3.114, 22.157], [1.531, 1.328, 18.671], [8.193, 3.114, 20.572], [6.795, 1.4, 19.086], [10.434, 4.729, 15.171], [9.607, 8.362, 21.053], [6.945, 3.115, 22.158], [5.656, 8.734, 15.068], [2.407, 3.173, 18.579], [0.551, 8.363, 22.578], [4.357, 8.366, 21.053], [5.472, 10.116, 20.768], [3.991, 4.62, 18.714], [5.341, 5.01, 17.2], [1.476, 4.94, 18.768], [0.55, 1.365, 22.58], [8.192, 6.618, 20.571], [9.3, 1.445, 18.841], [4.015, 6.631, 16.984], [5.14, 8.47, 16.998], [2.991, 4.868, 22.53], [7.836, 6.718, 18.417], [0.221, 6.611, 20.768], [5.774, 1.756, 14.423], [4.002, 8.379, 18.94], [1.434, 8.406, 18.636], [7.854, 10.13, 18.492], [9.241, 8.448, 18.868], [0.223, 3.115, 20.767], [2.942, 10.114, 20.57], [1.004, 10.182, 16.784], [9.608, 4.863, 21.054], [9.297, 4.765, 18.886], [6.781, 4.935, 18.654], [10.442, 1.394, 17.106], [3.604, 9.721, 16.746], [8.242, 1.368, 22.529], [1.694, 10.113, 22.155], [10.462, 8.336, 17.094], [1.131, 3.138, 17.002], [8.897, 10.217, 16.816], [9.608, 1.365, 21.054], [5.8, 1.365, 22.583], [6.944, 6.616, 22.156], [7.882, 3.192, 18.494], [2.992, 8.365, 22.528], [2.606, 6.708, 18.437], [2.992, 1.366, 22.523], [6.711, 8.455, 18.446], [8.239, 4.866, 22.526], [4.357, 4.866, 21.054], [9.202, 6.633, 17.015], [8.243, 8.365, 22.53], [8.192, 10.116, 20.572], [0.037, 4.99, 17.163], [5.471, 3.115, 20.769], [2.942, 6.615, 20.571], [5.8, 8.368, 22.58], [6.099, 0.107, 17.145], [0.219, 10.114, 20.768], [6.505, 6.606, 16.767], [4.36, 1.365, 21.052], [6.946, 10.115, 22.159], [5.471, 6.617, 20.766], [10.182, 1.608, 14.998], [6.33, 6.649, 14.379], [4.419, 9.984, 13.263], [0.986, 10.183, 14.241], [1.21, 6.653, 16.921], [5.448, 4.463, 15.274], [7.196, 10.416, 14.874], [5.946, 2.891, 17.336]]}, "structure_after_r2SCAN": {"cell_angstrom": [10.5, 10.5, 28.0], "elements": "Si O Si O Si O Si Si O O O Si O Si O O O Si O O O O Si O Si O O O O Si O O O O O O Si Si Si Si Si O O O O O Si O O O O O O O O O Si O O O Si Si O O O Si O Si O O Si Si O O Hf Hf O O Hf O Hf O O O O Hf Hf O Hf O Hf O O Hf O O O O O Hf O Hf O O O O Hf O O O O Hf O O Hf O O Hf Hf O O Hf O Hf Hf O Hf O O O Hf O O O Hf O O O O O O Hf Hf O O Ca Ca Ca O O Ca O", "tags": "01010000111111011111110110011001001011101000011110000010000101001101001012122112212112211222111221112121111122121111221112221212122122122212122211111111", "positions_angstrom": [[3.743, 9.258, 7.514], [5.861, 3.257, 10.976], [0.996, 9.025, 6.672], [3.693, 1.545, 10.939], [5.669, 6.847, 7.68], [3.729, 0.395, 7.727], [1.188, 6.043, 6.353], [9.689, 3.949, 6.121], [8.089, 7.05, 13.657], [2.444, 8.51, 13.026], [9.817, 3.576, 12.557], [8.711, 1.219, 9.556], [1.452, 7.738, 10.634], [3.665, 4.898, 12.049], [6.398, 7.084, 9.105], [6.722, 9.887, 12.416], [3.522, 1.558, 18.434], [6.411, 4.577, 11.725], [0.179, 4.543, 10.172], [8.701, 10.472, 10.556], [5.168, 5.636, 12.057], [3.986, 3.668, 13.101], [3.985, 4.706, 6.474], [9.278, 9.268, 12.744], [5.325, 3.41, 14.035], [5.349, 4.508, 5.548], [6.988, 3.467, 7.382], [8.966, 2.56, 10.401], [2.244, 0.734, 12.882], [10.188, 5.199, 8.787], [9.614, 4.097, 7.749], [1.065, 2.258, 11.027], [8.946, 6.193, 9.072], [3.477, 3.138, 6.713], [2.518, 5.941, 12.348], [4.702, 2.614, 8.794], [5.002, 1.601, 17.733], [8.055, 9.442, 11.64], [4.41, 2.86, 10.332], [4.295, 1.884, 7.41], [10.282, 3.244, 11.061], [2.595, 9.152, 6.364], [4.532, 5.652, 7.724], [8.241, 4.316, 5.416], [0.747, 9.041, 8.283], [3.47, 4.166, 10.614], [1.671, 7.365, 12.233], [7.991, 8.016, 10.852], [0.188, 7.025, 12.8], [8.18, 1.117, 6.378], [0.695, 7.567, 6.006], [9.844, 1.242, 8.387], [0.072, 10.287, 6.184], [0.232, 5.026, 5.535], [1.788, 10.338, 10.371], [2.716, 5.594, 5.949], [6.854, 4.629, 6.231], [5.634, 1.477, 6.597], [7.288, 1.22, 8.789], [6.817, 3.996, 13.243], [9.772, 1.103, 6.736], [9.47, 7.794, 13.551], [5.046, 8.304, 7.177], [3.22, 8.6, 8.907], [7.505, 5.414, 10.962], [7.723, 6.711, 9.978], [6.85, 6.189, 6.74], [1.758, 8.924, 9.582], [0.929, 5.877, 7.964], [10.278, 2.436, 5.937], [2.145, 1.1, 11.338], [7.044, 1.832, 7.292], [8.269, 3.24, 16.502], [2.309, 3.296, 20.324], [8.863, 3.443, 14.251], [1.06, 6.788, 21.911], [5.163, 5.043, 22.334], [10.04, 8.453, 14.927], [1.996, 10.227, 18.099], [-0.087, 5.039, 22.337], [1.06, 3.291, 21.911], [0.932, 1.51, 18.45], [7.558, 3.29, 20.325], [6.176, 1.58, 18.875], [9.749, 4.915, 14.987], [8.972, 8.539, 20.806], [6.31, 3.291, 21.911], [5.293, 8.908, 14.865], [1.81, 3.343, 18.327], [-0.084, 8.539, 22.331], [3.722, 8.543, 20.806], [4.837, 10.292, 20.521], [3.38, 4.836, 18.466], [4.774, 5.21, 16.966], [0.869, 5.081, 18.562], [-0.085, 1.541, 22.334], [7.557, 6.794, 20.324], [8.675, 1.598, 18.602], [3.456, 6.813, 16.721], [4.592, 8.652, 16.739], [2.356, 5.044, 22.283], [7.252, 6.901, 18.187], [-0.414, 6.787, 20.521], [5.654, 1.903, 14.349], [3.412, 8.565, 18.682], [0.866, 8.569, 18.417], [7.25, 10.303, 18.265], [8.631, 8.618, 18.668], [-0.412, 3.291, 20.52], [2.306, 10.29, 20.323], [0.456, 10.361, 16.598], [8.973, 5.039, 20.808], [8.673, 4.931, 18.635], [6.176, 5.117, 18.415], [9.858, 1.561, 16.894], [3.028, 9.876, 16.455], [7.607, 1.544, 22.282], [1.059, 10.289, 21.908], [9.911, 8.512, 16.929], [0.53, 3.307, 16.754], [8.363, 10.284, 16.612], [8.973, 1.542, 20.807], [5.164, 1.541, 22.336], [6.308, 6.792, 21.91], [7.268, 3.355, 18.246], [2.357, 8.541, 22.281], [2.048, 6.848, 18.19], [2.357, 1.543, 22.276], [6.111, 8.63, 18.23], [7.604, 5.042, 22.279], [3.722, 5.042, 20.807], [8.632, 6.835, 16.798], [7.608, 8.542, 22.283], [7.557, 10.293, 20.325], [-0.557, 5.169, 16.947], [4.836, 3.292, 20.522], [2.307, 6.792, 20.324], [5.165, 8.544, 22.334], [5.528, 0.276, 16.937], [-0.416, 10.29, 20.521], [5.949, 6.802, 16.548], [3.725, 1.541, 20.805], [6.311, 10.291, 21.912], [4.836, 6.793, 20.52], [9.583, 1.658, 14.808], [6.072, 6.841, 14.223], [4.18, 9.964, 13.116], [0.724, 10.28, 14.181], [0.65, 6.784, 16.731], [5.177, 4.655, 15.072], [6.984, 10.543, 14.668], [5.303, 3.069, 17.128]]}, "run_times": ["melt and quench of 2 cells with the learned potential PET-MAD, 64 runs (152 atoms): 1,801 to 5,402 s each on 4 vCPUs (AMD EPYC, Intel Xeon).", "r²SCAN relaxation, 128 runs (152 atoms): 85 to 883 s each on 16 vCPUs (AMD EPYC, Intel Xeon).", "HSE06 single point, 4 runs (152 atoms): 352 to 643 s each on 16 vCPUs (AMD EPYC, Intel Xeon)."]}